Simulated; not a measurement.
{"formula": "VTe3", "space_group": "P2_1/c", "property": "relaxed structure and formation energy", "method": {"name": "r²SCAN+rVV10", "program": "dft", "known_error": "On layered crystals in our tests, it missed measured formation enthalpies by 0.08 eV per atom and volumes by 1.9% on average. Its competing phases and elements may have used any of our builds. Put on one zero, their energies agreed within 0.13 meV per atom in nine of ten, but about one magnetic run in fifty ended in another state."}, "notes": ["The values with spin–orbit coupling rest on a further run, with no atom moved and the spins started along c. All the others leave it out.", "The hull is built from a list of measured and predicted phases of these elements, in the same method. Most of those were relaxed by a learned potential and then loosely by DFT, which in a few left the potential's cell as it was.", "In our tests the cohesive energies of 22 transition metals missed by 0.4 eV per atom on average, and a compound carries its elements' errors in proportion.", "A label such as V1 counts that element's sites, in the structure's order.", "The formation energy is relative to bcc V and trigonal Te.", "Our list of phases has no other structure of this formula, so none was compared.", "Its gap is called direct or indirect in the zone of the magnetic cell, which is twice as large as the crystal's primitive cell and folds its bands.", "Without a U, the gap in r²SCAN+rVV10 of a compound with moments on an open d shell can be several times too narrow.", "r²SCAN+rVV10 can choose the wrong magnetic order, or give one to a crystal that really has none."], "caution": "Some of these results are doubtful; see the notes after them.", "values": {"formation_energy_eV_per_atom": -0.355, "energy_above_hull_meV_per_atom": 55, "cohesive_energy_eV_per_atom": 3.47, "band_gap_eV": 0.46, "gap_is_direct": true, "least_direct_gap_eV": 0.46, "density_g_per_cm3": 6.3, "volume_Å3_per_atom": 28.57, "magnetic_order": "antiferromagnetic", "kind_of_order_is_decided_in_this_method": true, "net_moment_μB_per_formula_unit": 0.0, "formation_energy_with_spin_orbit_eV_per_atom": -0.351, "band_gap_with_spin_orbit_eV": 0.44, "dimensions_of_bonding": 2, "is_polar": false, "nearest_neighbours_Å": {"V–Te": 2.64}, "neighbours": {"V1 and V2": "6 Te at 2.64 to 2.80 Å [VTe₆ octahedron, angles 77 to 103°]", "Te1 and Te2": "2 V at 2.77 to 2.80 Å and 1 Te at 2.83 to 2.84 Å", "Te3": "3 V (1 at 2.64, 1 at 2.75 and 1 at 2.76 Å)", "Te4 and Te5": "2 V at 2.71 to 2.76 Å and 1 Te at 2.83 Å", "Te6": "1 V at 2.79 Å and 2 Te at 2.83 and 2.84 Å"}, "shortest_distances_of_other_pairs_Å": {"V–V": 3.43}, "lowest_mixture_of_other_formulas": [{"formula": "VTe2", "space_group": "Pa-3", "share_of_atoms": 0.75, "formation_energy_eV_per_atom": -0.547, "structure_is_by_analogy": true}, {"formula": "Te", "share_of_atoms": 0.25}], "energy_above_that_mixture_meV_per_atom": 55}, "structure": {"cell": {"a": 7.992, "b": 11.118, "c": 11.647, "beta": 117.95}, "sites": [["V", "4e", 0.0014, 0, 0.1619], ["V", "4e", 0.0151, 0.2424, 0.5051], ["Te", "4e", 0.1938, 0.6197, 0.2289], ["Te", "4e", 0.1977, 0.6206, 0.8966], ["Te", "4e", 0.2485, 0.5897, 0.5797], ["Te", "4e", 0.2756, 0.1692, 0.9341], ["Te", "4e", 0.2757, 0.1715, 0.245], ["Te", "4e", 0.2818, 0.0572, 0.5902]], "relaxed_in": "r²SCAN+rVV10", "before_relaxation": {"source": "a guess, made by putting other elements into another crystal's structure, and relaxing or resizing it with learned potentials", "space_group": "P2_1/c", "cell": {"a": 8.342, "b": 11.238, "c": 11.551, "beta": 116.92}, "sites": [["V", "4e", 0.0045, 0.0004, 0.1563], ["V", "4e", 0.0123, 0.2384, 0.5042], ["Te", "4e", 0.1824, 0.6173, 0.2281], ["Te", "4e", 0.1866, 0.619, 0.8927], ["Te", "4e", 0.2415, 0.5939, 0.5777], ["Te", "4e", 0.2601, 0.1683, 0.9312], ["Te", "4e", 0.2633, 0.1742, 0.2408], ["Te", "4e", 0.2752, 0.0563, 0.5894]]}}, "notes_on_the_results": {"notes": ["DFT reaches this structure both by itself and after a learned potential has taken the relaxation's first steps. No distortion of lower symmetry was looked for, except any that an order of spins or orbitals brings, so the crystal may be unstable against one.", "Through its 6 Te, V1 shares edges with 3 V, and corners with 2 V (V–Te–V 118°). Through its 6 Te, V2 shares edges with 2 V, and corners with 2 V (V–Te–V 118°).", "The strongest bonds, judged by their lengths, form layers, and the shortest contact between those is Te–Te at 3.93 Å.", "The relaxed crystal is itself among the listed phases, one built by analogy with a form of CrTe₃.", "In its magnetic order, a distortion shifts atoms by up to 0.01 Å, which is averaged out in the structure that is given."]}, "run_times": {"relaxation_and_ground_state": ["The learned potential PET-OMat, first guess at the structure, which DFT may not use (32 atoms): 18 s on 4 vCPUs (AMD EPYC).", "r²SCAN+rVV10 single point, 61 runs: from 15 s (32 atoms, 12 k-points, spin-polarised) to 3.4 min (32 atoms, 24 k-points, spin-polarised, light settings) on 16 vCPUs, summing to 60 min.", "r²SCAN+rVV10 relaxation, 7 runs (spin-polarised): from 44 s (32 atoms, 12 k-points, 6 steps) to 2.8 min (32 atoms, 48 k-points, 12 steps) on 16 vCPUs, summing to 11 min.", "r²SCAN+rVV10 single point with band energies, 4 runs (64 atoms, spin-polarised): from 2.5 min (12 k-points, bands at 14 k-points) to 8.4 min (24 k-points, bands at 83 k-points) on 16 vCPUs, summing to 21 min.", "r²SCAN+rVV10+SOC single point with band energies (64 atoms, 12 k-points, bands at 14 k-points): 11 min on 16 vCPUs (AMD EPYC).", "Together these used 27 vCPU-hours."]}}